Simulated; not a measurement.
{"formula": "La6RuRhIn2", "space_group": "R-3", "property": "Bader charges", "method": {"name": "r²SCAN, with Bader's analysis of the density", "program": "our DFT code", "known_error": "In our tests on over 100 crystals, our DFT code's and VASP's mean charges of an element differed by 0.01 e in the median, and by about 0.3 e at most, in perchlorates, where our DFT code's match a calculation with all the electrons."}, "notes": ["A Bader charge is not an oxidation state: in a salt it's usually smaller, and in an alloy it also counts how the atoms share the space.", "Our own script averages the atoms' charges, and gives any maximum of the density on a bond between two like atoms of a non-metal or metalloid to those atoms.", "Electrons between the atoms, as in an electride, count as an atom's unless the density has a maximum there."], "values": {"mean_charges_e": {"La": 1.18, "Ru": -1.67, "Rh": -1.65, "In": -1.88}, "mean_basin_volumes_Å3": {"La": 27.7, "Ru": 27.7, "Rh": 28.3, "In": 52.2}}, "structure": {"cell": {"a": 7.817, "c": 18.498}, "sites": [["La", "18f", 0.0037, 0.4324, 0.7497], ["Ru", "3a", 0, 0, 0], ["Rh", "3b", 0, 0, 0.5], ["In", "6c", 0, 0, 0.2507]], "relaxed_in": "r²SCAN", "starting_structure": "a calculated one from the Alexandria database"}, "ground_state": {"method": "r²SCAN", "program": "our DFT code", "energy_above_hull_meV_per_atom": 58, "magnetic_order": "none"}, "notes_on_the_results": {"notes": ["The remaining notes are on the crystal's structure and ground state.", "The crystal's relaxation began in space group P-1 with 10 atoms in the primitive cell, and ended within 0.03 Å of the higher symmetry of space group R-3."]}, "run_times": {"this_property": ["Our DFT code, r²SCAN single point with Bader charges (10 atoms, 324 k-points): 16 s on 16 vCPUs (AMD EPYC)."]}}